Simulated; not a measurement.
{"fragment": "CH3C", "formula": "C2H3", "face": "Ir(111)", "about": "Part of a network of reactions for the thermal atomic layer deposition of Ir on itself. The slab was cut from the crystal at rev-vdW-DF2's lattice (a = 3.859 Å), and is 11.1 Å thick, with its lowest 67% of atoms held. In rev-vdW-DF2's tests of this slab with Cl, CO and an adatom, a finer k-mesh than the energies' moved an energy of adsorption by up to 0.02 eV (1.0%), a wider cell (where the site was the same) by 0.05 eV (2.3%), and more held layers by 0.06 eV (2.9%), where the percentages are of those energies' mean size.", "method": "Plane-wave PAW DFT. rev-vdW-DF2 made the structures and vibrations, from starts that learned potentials proposed, and r²SCAN+rVV10, optB88-vdW and RPBE are single points on those structures. optB88-vdW is close kin to rev-vdW-DF2, so their agreement shows little, and RPBE has no dispersion, so it binds large fragments too weakly. A star marks what is adsorbed. Each fragment is alone in its cell on a clean face, where a film that grows is crowded and rough. Energies are electronic, with no zero-point energy unless they say so. The slab is Ir96, with its lowest 64 atoms held, in a cell of 1.03 nm² by 27.5 Å, with a dipole correction. Its k-mesh is 2×2 shifted for structures and 3×3 shifted for energies, which are extrapolated from a Gaussian smearing of 0.2 eV. Each energy had a search for lower electronic states. rev-vdW-DF2's also tested for a magnet, and the other methods have spin only where it found one. Free molecules and solids were relaxed in rev-vdW-DF2 too, in cells and meshes of their own, and each method has one cutoff for them and the slab. Atoms count as bonded within 1.22 times the sum of their covalent radii plus 0.1 Å, and hollows of different stacking aren't told apart. Wavenumbers are with the slab held still, so by the reduced mass the stretch of a bond to one of its atoms is too low, by up to about half where that atom is much the lighter.", "search": "The learned potential PET-MAD relaxed 40 starts, which were made by docking it at random sites. It then tried 16 changes to the lowest. Another learned potential relaxed 96 more starts. DFT relaxed 2 of the proposed structures.", "known_errors": ["Against 9 binding energies of H, O and small molecules on Ru, Rh and Ir, derived from measurements, the mean absolute error was 0.33 eV (29% of the mean size) in rev-vdW-DF2, 0.49 (43%) in r²SCAN+rVV10, 0.33 (29%) in optB88-vdW and 0.29 (25%) in RPBE. In rev-vdW-DF2, all of them were too strong. RPBE's error is mostly that of NH₃ and two alkanes, which it binds too weakly or not at all. In rev-vdW-DF2, 7 differences between them of over 0.2 eV (0.61 on average) were 25% off, and 100% had the right sign. So rev-vdW-DF2 missed our pass mark (0.2 eV and 25%, with differences under 50% off and 85% right in sign). Trends between faces are barely tested. No measured case had a halogen, a precursor or a large ligand, or was on Mo or a compound.", "A random 75 early fragments were searched again, about three times as hard and from another seed. In rev-vdW-DF2 that found a state over 0.1 eV lower (3% of a mean formation energy) in 6 of them, by at most 0.8 eV. The larger ones among them had had about 50 to 65 starts on PET-MAD, where later ones have 112."], "formation_energy_eV": {"reaction": "2 CH4(g) → CH3C* + 2.5 H2(g)", "rev-vdW-DF2": 0.64, "r²SCAN+rVV10": 0.71, "optB88-vdW": 0.71, "RPBE": 1.35, "range": "0.71 eV, 83% of their mean size (0.07 eV without RPBE)", "signs": "agree"}, "in_rev-vdW-DF2": {"bonded": "C to 3 Ir", "bonds_to_the_slab_Å": {"C1–Ir(s)": [2.02, 2.03, 2.03]}, "own_bonds_Å": {"C1–C2": 1.49, "C2–H3": 1.1, "C2–H4": 1.1, "C2–H5": 1.1}, "bader_charge_e": -0.21, "bader_charges_e": {"C1": -0.37, "C2": 0.04, "H3": 0.04, "H4": 0.04, "H5": 0.04}, "work_function_eV": {"clean": 5.75, "with_it": 5.28}, "d_band_centre_of_the_bonded_atoms_when_clean_eV": -2.13, "largest_move_of_a_slab_atom_Å": 0.1, "wavenumbers_cm-1": "151 155 161 412 424 435 959 962 1101 1328 1397 1398 2924 2992 2992", "poses_and_their_eV_above_it_on_the_structures_mesh": [["C to 3 Ir", 0.0], ["C to 3 Ir", 0.1]], "structure_Å": "C1 0.00 0.00 1.30; C2 0.00 0.00 2.79; H3 0.89 0.52 3.18; H4 -0.01 -1.03 3.17; H5 -0.90 0.52 3.17; Ir(s) -1.42 -0.80 0.08; Ir(s) -0.02 1.63 0.08; Ir(s) 1.40 -0.81 0.08"}, "run_times": ["a search for a fragment's poses with the learned potential PET-MAD (101 atoms): 169 s on 16 vCPUs (AMD EPYC).", "relaxations with a learned potential, and not DFT (101 atoms): 10 s on one shared H100.", "rev-vdW-DF2 relaxation of a slab, 3 runs (96 to 101 atoms): 58 to 113 s each on 16 vCPUs (AMD EPYC).", "rev-vdW-DF2 single point on a slab, with a search for lower electronic states, 3 runs (96 to 101 atoms): 30 to 458 s each on 16 vCPUs (AMD EPYC).", "r²SCAN+rVV10 single point on a slab, with a search for lower electronic states, 2 runs (96 to 101 atoms): 206 to 218 s each on 16 vCPUs (AMD EPYC).", "optB88-vdW single point on a slab, with a search for lower electronic states, 2 runs (96 to 101 atoms): 52 to 74 s each on 16 vCPUs (AMD EPYC).", "RPBE single point on a slab, with a search for lower electronic states, 2 runs (96 to 101 atoms): 39 to 52 s each on 16 vCPUs (AMD EPYC).", "rev-vdW-DF2 force constants of an adsorbate by finite differences in the DFT code (101 atoms): 669 s on 16 vCPUs (AMD EPYC)."]}